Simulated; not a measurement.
{"formula": "Ti5Ni4P4", "space_group": "I4/m", "property": "plasma frequency and Fermi velocity", "method": {"name": "r²SCAN", "program": "The DFT code and BoltzTraP2 26.3.1", "known_error": "In our tests on 28 metals, its plasma frequencies missed the measured ones by 13% in the median and were mostly too high, most of all in the magnets Fe and FeSn, at 1.7 and 2.6 times the measured."}, "notes": ["BoltzTraP2 interpolated the bands from 1311 irreducible k-points. The sums over the Fermi surface are at 300 K, without spin–orbit coupling. The plasma frequency is Drude's, unscreened. All electrons are taken to have one mean free path λ, which isn't calculated. Correlations that make electrons heavier are left out."], "structure": {"cell": {"a": 9.739, "c": 3.486}, "sites": [["Ti", "2a", 0, 0, 0], ["Ti", "8h", 0.2997, 0.3723, 0], ["Ni", "8h", 0.1082, 0.5836, 0], ["P", "8h", 0.059, 0.252, 0]], "relaxed_in": "r²SCAN", "starting_structure": "a calculated one, made by putting other elements into a structure from the Materials Project or the Crystallography Open Database and relaxing it with the learned potential PET-OMat"}, "values": {"plasma_frequency_eV": 2.81, "rms_fermi_velocity_1e5_m_per_s": 2.25, "resistivity_times_mean_free_path_1e-16_ohm_m2": 15.0, "lowest_plasma_frequency_eV": 2.56, "highest_plasma_frequency_eV": 3.24, "resistivity_times_mean_free_path_along_best_axis_1e-16_ohm_m2": 11.5, "resistivity_times_mean_free_path_along_worst_axis_1e-16_ohm_m2": 17.7}, "ground_state": {"method": "r²SCAN", "program": "dft", "energy_above_hull_meV_per_atom": 3, "magnetic_order": "none"}, "notes_on_the_results": {"notes": ["The plasma frequency is 2.56 eV in the ab plane and 3.24 along c, with a root mean square of 2.81. On their own k-mesh, these sums have 0.76 states per eV and atom at the Fermi level.", "The resistivity times λ is 17.7 × 10⁻¹⁶ Ω m² in the ab plane and 11.5 along c, with a harmonic mean of 15.0."]}, "run_times": {"this_property": ["r²SCAN single point with band energies, 8 runs (13 atoms, 324 k-points): from 10 s (bands at 96 k-points) to 20 s (bands at 320 k-points) on 16 vCPUs (AMD EPYC), summing to 2.2 min.", "BoltzTraP2, band interpolation and Boltzmann transport, 4 runs (13 atoms, 7 bands): from 3 s (96 irreducible k-points) to 9 s (1,311 irreducible k-points) on 4 vCPUs (AMD EPYC), summing to 20 s.", "Together these used 37 vCPU-minutes."]}}